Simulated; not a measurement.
{"formula": "Ag5Au2Ga2", "space_group": "C2/m", "property": "electric field gradients and quadrupole couplings", "method": {"name": "r²SCAN", "program": "dft", "known_error": "These runs use's own PAW data, which differ from the ground state's."}, "notes": ["The gradients are for atoms at rest. Vzz is the tensor's principal value of largest size. A coupling is the size of eQVzz/h, for the isotope's tabulated quadrupole moment Q (Stone, IAEA, INDC(NDS)-0833, 2021). A site's number counts its element's sites in the structure's order.", "Spin–orbit coupling is left out, which can move the gradients at and beside Au. In our tests it moved some heavy elements' by next to nothing, and Bi's in Bi₂Se₃ by over half."], "caution": "Some of these results are doubtful; see the notes after them.", "values": {"sites": {"Ag1": {"Vzz_1e21_V_per_m2": 1.14, "asymmetry": 0.74}, "Ag2": {"Vzz_1e21_V_per_m2": 3.99, "asymmetry": 0.87}, "Ag3": {"Vzz_1e21_V_per_m2": 2.38, "asymmetry": 0.8}, "Au": {"Vzz_1e21_V_per_m2": 6.36, "asymmetry": 0.85, "Vzz_axis": "at 65° to its shortest bond (to Ga)", "isotope": "197Au", "quadrupole_coupling_size_MHz": 84.1, "highest_NQR_line_MHz": 46.8}, "Ga": {"Vzz_1e21_V_per_m2": 2.0, "asymmetry": 0.87, "isotope": "69Ga", "quadrupole_coupling_size_MHz": 8.27, "highest_NQR_line_MHz": 4.63}}}, "structure": {"cell": {"a": 8.509, "b": 4.062, "c": 9.367, "beta": 97.76}, "sites": [["Ag", "2a", 0, 0, 0], ["Ag", "4i", 0.1693, 0, 0.5761], ["Ag", "4i", 0.2915, 0, 0.8953], ["Au", "4i", 0.4201, 0, 0.2278], ["Ga", "4i", 0.119, 0, 0.2943]], "relaxed_in": "r²SCAN", "starting_structure": "a calculated one from the Alexandria database"}, "ground_state": {"method": "r²SCAN", "program": "dft", "energy_above_hull_meV_per_atom": 76, "magnetic_order": "none"}, "notes_on_the_results": {"notes": ["By Löwdin's projections in the DFT code, Au's d orbitals hold 9.70 electrons, and dxy + dx²−y² − (dxz + dyz)/2 − dz² is −0.06, with z along the axis of Vzz. These counts move charge from anions to cations, so they compare only between sites with like neighbours, and to about 0.03 electron. A positive imbalance makes Vzz more positive, but uneven p orbitals, which aren't counted, often outweigh it.", "The gradient at Au is less sure than the known error says. Those of linear gold(I) were 11 to 38% too small, and those of square-planar gold(III) up to 1.9 mm/s off, most of all where the measured one is near zero.", "At Ag1, Ag2, Ag3 and Ga, a coarser mesh of k-points may change the gradient by up to a quarter, or by 0.04 × 10²¹ V/m² where it is small.", "Where the asymmetry is near 1, Vzz's sign and axis say little."]}, "run_times": {"this_property": ["r²SCAN single point with electric field gradients (9 atoms, 2,400 k-points): 74 s on 16 vCPUs (Intel Xeon).", "r²SCAN single point with electric field gradients on a coarser k-mesh as a check (9 atoms, 1,296 k-points): 42 s on 16 vCPUs (Intel Xeon).", "r²SCAN single point (9 atoms, 588 k-points): 15 s on 16 vCPUs (AMD EPYC).", "Together these used 35 vCPU-minutes."]}}